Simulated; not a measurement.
{"property": "adsorption energy", "adsorbate": "AlH3(NMe3)", "adsorbate_name": "trihydrido(trimethylamine)aluminium", "adsorbate_formula": "C3H12AlN", "surface": "bare NiSi(010), in the setting Pnma, whose b is the shortest axis", "series": ["Adsorption of compounds of Al on bare NiSi(010), in the setting Pnma, whose b is the shortest axis, changing the ligands", "Adsorption of AlH3(NMe3) on bare silicides and aluminides, changing the compound"], "definition": "The energy of the slab with one adsorbate, less those of the relaxed clean slab and the free adsorbate, so that a negative one means binding. It has no zero-point, thermal or spin–orbit term.", "method": "Plane-wave PAW DFT, with a dipole correction and Gaussian smearing of 0.2 eV, extrapolated to none. r²SCAN+rVV10 relaxed the slabs at a cutoff of 570 eV with a shifted 2×2 mesh, and their energies are single points with a shifted 3×3 mesh. rev-vdW-DF2 and vdW-DF2 each relaxed the lowest structure and its references again, with no search of its own (so a looser form may be lower in it) and with the slab scaled to its own lattice, at 510 eV (570 for vdW-DF2). The free adsorbate is in a box, at Γ with 0.01 eV of smearing, relaxed from a conformer that the learned potential OrbMol chose. The DFT code's cutoffs are the middle of a smooth edge, and its single points have its search for lower electronic states. The slab's runs have no spin.", "slab": "The slab was cut from the bulk crystal, with 5 atomic layers. The lowest 2 are held at the bulk's places. Its cell has 40 Ni and 40 Si, and one adsorbate on one side, which is 0.89 per nm².", "search": "The learned potential PET-MAD with D3 and another learned potential proposed poses from 240 starts and 48 further moves. DFT took a few steps in 17 trials, and went on to relax 8. The search was for the whole molecule, and didn't look for its reactions, whose products may lie much lower. Starts were put in contact, so a barrier may lie between the gas and a structure here.", "known_errors": "This sort of face wasn't checked against measurements. On others r²SCAN+rVV10 mostly bound small adsorbates too strongly, with mean errors of 23% for atoms, radicals and CO on bare metals, 31% for other molecules there and 41% on bare conducting compounds. Against the RPA on its own structures, on Cu, Ru, Mo and TiN, r²SCAN+rVV10 bound molecules more strongly by 0.42 eV on average (44%, in 38 cases), and atoms and radicals by 0.45 eV (12%, in 17). rev-vdW-DF2 did so by 21% and 13%. In 70 random cases, two searches that were at least as thorough as this one differed by over 0.05 eV in five (by up to 1.2 eV, or about 50%), and in a sixth only one of them found a minimum with the molecule whole. So a lower structure is missed in a few per cent or more. In 25 cases, 1.3 to 2 times the area moved the energy by 0.02 eV on average (1%), and 0.19 at most. On ten metallic faces two more held layers moved CO's and O's energies by 0.06 eV on average (2%), and by 0.13 at most.", "notes": ["This five-layer slab takes a (1×2) distortion of up to 0.5 Å, which is calculated and not a measured one, and an adsorbate can change it.", "The energies here count from a higher, metastable form."], "doubts": ["Some of these results are doubtful; see the notes after them."], "adsorption_energy_eV": {"r²SCAN+rVV10": -2.44, "rev-vdW-DF2": -2.11, "vdW-DF2": -0.75}, "agreement": "The 3 functionals agree on the sign. They span 1.69 eV, or 69% of r²SCAN+rVV10's value.", "lower_product_from_another_start": {"about": "So in r²SCAN+rVV10 the whole adsorbate is at best metastable. The barrier to this wasn't calculated and may be high, and other products may lie lower.", "binding": "It is split into C3H11AlN (bonded to the surface's Ni and Si) and H (bonded to the surface's Si). Within the adsorbate 1 Al–H bond opened.", "energy_from_the_same_zero_eV": {"r²SCAN+rVV10": -3.56, "rev-vdW-DF2": null, "vdW-DF2": -1.67}, "why_null": {"rev-vdW-DF2": "In that functional the slab distorted far from the adsorbate, so its energy isn't that of binding alone."}}, "log10_of_the_desorption_rate_per_s": {"about": "Only an estimate, which takes the binding energy for the barrier. Its prefactor of 1e16 per second is assumed, and could be off by two or three powers of ten. Each 0.1 eV of error in the energy is about another, and r²SCAN+rVV10 mostly binds too strongly, so the true rate is probably higher, and may lie outside the range. A reaction may come first.", "150 °C": {"r²SCAN+rVV10": -13, "range_over_the_functionals": [-13, 7]}, "300 °C": {"r²SCAN+rVV10": -5, "range_over_the_functionals": [-5, 9]}}, "in_r²SCAN+rVV10": {"geometry": {"about": "A bond here is a distance within 0.4 Å of the sum of two covalent radii, or 0.3 Å with H.", "binding": "Its Al is bonded to 2 Ni and 1 Si of the surface; 2 of its H are each bonded to 1 Ni of the surface; 1 of its H is bonded to 1 Si of the surface.", "bonds_to_the_surface": {"adsorbate Al (which had bonds to 3 H and 1 N) to surface Ni": {"ang": [2.3, 2.34], "bond_index_ICOBI": [0.24, 0.28]}, "adsorbate H (which had bonds to 1 Al) to surface Ni": {"ang": [1.6, 1.62], "bond_index_ICOBI": [0.19, 0.17]}, "adsorbate H (which had bonds to 1 Al) to surface Si": {"ang": [1.64], "bond_index_ICOBI": [0.48]}, "adsorbate Al (which had bonds to 3 H and 1 N) to surface Si": {"ang": [2.65], "bond_index_ICOBI": [0.27]}}, "height_of_its_lowest_Al_over_the_outermost_Ni_and_Si_ang": 1.66, "its_most_changed_bonds_free_and_adsorbed_ang": {"Al–H": [[1.602, 1.786], [1.603, 1.745], [1.601, 1.712]], "Al–N": [[2.04, 2.007]]}, "largest_move_in_the_slab_but_for_H_ang": {"Ni": 0.34}, "shortest_distance_to_its_periodic_images_ang": 6.55}, "parts_of_the_energy_eV": {"straining_the_slab": 0.49, "straining_the_adsorbate": 0.6, "joining_the_two_in_those_shapes": -3.53}, "rVV10's_term_within_the_whole_eV": -0.45, "bader_charges_e": {"net_on_the_adsorbate's_atoms": 0.29, "at_its_closest_bonds_before_and_after": {"surface Ni": [-0.28, -0.33], "adsorbate H (which had bonds to 1 Al)": [-0.78, -0.57], "adsorbate Al (which had bonds to 3 H and 1 N)": [2.32, 2.3], "surface Si": [0.28, 0.58]}}, "dipole_of_the_free_adsorbate_debye": 5.29, "work_function_clean_and_covered_eV": [4.81, 2.69], "d_band_centre_of_the_clean_site_from_the_fermi_level_eV": {"Ni": -1.92}, "other_relaxed_structures": [{"binding": "Its Al is bonded to 2 Ni of the surface; 2 of its H are each bonded to 1 Ni of the surface.", "closest_bonds": ["adsorbate Al (which had bonds to 3 H and 1 N) to surface Ni, 2.38 Å", "adsorbate Al (which had bonds to 3 H and 1 N) to surface Ni, 2.44 Å"], "energy_from_the_same_zero_eV": -2.29}, {"binding": "Its Al is bonded to 1 Ni and 1 Si of the surface; 1 of its H is bonded to 1 Ni of the surface; 1 of its H is bonded to 1 Si of the surface.", "closest_bonds": ["adsorbate Al (which had bonds to 3 H and 1 N) to surface Ni, 2.38 Å", "adsorbate H (which had bonds to 1 Al) to surface Ni, 1.58 Å"], "energy_from_the_same_zero_eV": -2.28}], "structure": {"about": "In Å, from the slab's nearest atom, with z along the outward normal.", "cell_ang": [[10.179, 0.0, 0.0], [0.0, 11.095, 0.0], [0.0, 0.0, 28.0]], "adsorbate": ["Al 0.91 1.49 1.50", "H -0.09 2.93 1.13", "H -0.10 0.07 1.60", "H 2.61 1.38 1.59", "C 1.26 0.87 4.24", "N 0.69 1.98 3.44", "C -0.74 2.16 3.77", "C 1.44 3.23 3.71", "H 0.70 -0.04 4.03", "H 2.30 0.73 3.98", "H 1.18 1.11 5.31", "H -1.29 1.25 3.52", "H -0.84 2.38 4.84", "H -1.14 2.99 3.19", "H 1.36 3.49 4.77", "H 2.49 3.09 3.44", "H 1.03 4.04 3.10"], "nearest_atoms_of_the_slab": ["Ni 0.00 0.00 0.00", "Ni 2.64 1.00 0.01", "Si -0.83 2.47 -0.25", "Si 4.37 2.47 -0.12", "Ni 0.17 4.08 -1.64", "Si 1.94 -1.31 -0.21", "Si 1.12 1.80 -1.55", "Si -0.70 -2.40 -0.16", "Si 1.75 5.09 -0.08", "Ni -2.51 1.00 -0.22", "Ni 5.19 0.31 -0.27", "Ni -2.41 3.50 -1.55", "Si -1.48 -0.03 -1.85", "Ni 2.71 3.47 -1.53", "Si 3.55 0.01 -1.80", "Ni 0.04 6.51 -0.16", "Si -3.24 -1.23 -0.17"]}}, "as_the_other_functionals_relaxed_it": {"rev-vdW-DF2": {"lattice_longer_by_percent": 0.9, "binding": "Its Al is bonded to 2 Ni and 1 Si of the surface; 2 of its H are each bonded to 1 Ni of the surface; 1 of its H is bonded to 1 Si of the surface. Within the slab 2 Ni–Si bonds formed.", "bond_from_its_Al_to_Ni_ang": 2.33, "clean_slab's_largest_move_from_r²SCAN+rVV10's_scaled_one_ang": 0.5}, "vdW-DF2": {"lattice_longer_by_percent": 4.0, "binding": "Its Al is bonded to 2 Ni of the surface; 2 of its H are each bonded to 1 Ni of the surface; 1 of its H is bonded to 1 Si of the surface. Within the slab 2 Ni–Si bonds opened and 1 Ni–Si bond formed.", "bond_from_its_Al_to_Ni_ang": 2.47, "clean_slab's_largest_move_from_r²SCAN+rVV10's_scaled_one_ang": 0.5}}, "orbital_levels_from_the_vacuum_eV": {"about": "An empty level within 1.2 eV of the vacuum is left out.", "r²SCAN+rVV10": {"free_adsorbate": {"highest_filled": -6.37}}}, "notes_on_the_results": {"doubts": ["In vdW-DF2 the adsorbate moved the slab otherwise than in r²SCAN+rVV10, by up to 1.2 Å.", "In rev-vdW-DF2 an atom of the slab far from the adsorbate moved by 0.3 Å, so that value may depend on the size of the cell, and compare two forms of the slab."]}, "runs_below": "They are those on the slab with its adsorbate, and any that ran out of memory. The references' had like inputs, and are left out with their warnings. The first steps were stopped after six on purpose, which the DFT code can call a failure.", "run_times": ["relaxations with a learned potential, and not DFT (97 atoms): 48 s on one shared H100.", "search for poses with the learned potential PET-MAD-S 1.6.0 and D3 (97 atoms): 919 s on 16 vCPUs (Intel Xeon).", "r²SCAN+rVV10 first steps from several poses in the DFT code, 5 runs (97 atoms): 397 to 1,188 s each on 8 vCPUs (AMD EPYC).", "r²SCAN+rVV10 relaxation, 8 runs (97 atoms): 263 to 1,122 s each on 8 vCPUs (AMD EPYC).", "run in the DFT code that needed more memory: 523 s on 8 vCPUs (AMD EPYC).", "r²SCAN+rVV10 single point (97 atoms): 410 s on 16 vCPUs (AMD EPYC).", "r²SCAN+rVV10 single point, 3 runs (97 atoms): 426 to 571 s each on 8 vCPUs (AMD EPYC).", "rev-vdW-DF2 relaxation, 2 runs (97 atoms): 567 to 579 s each on 8 vCPUs (AMD EPYC).", "rev-vdW-DF2 single point, 2 runs (97 atoms): 123 to 133 s each on 8 vCPUs (AMD EPYC).", "vdW-DF2 relaxation, 2 runs (97 atoms): 1,024 to 1,315 s each on 8 vCPUs (AMD EPYC).", "vdW-DF2 single point, 2 runs (97 atoms): 160 to 172 s each on 8 vCPUs (AMD EPYC)."]}